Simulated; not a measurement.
{"formula": "CsGdCdTe3", "space_group": "Cmcm", "property": "electric field gradients and quadrupole couplings", "method": {"name": "r²SCAN+rVV10", "program": "dft", "known_error": "In our tests on 74 crystals, none a known magnet or with a U, 83 quadrupole couplings lay typically 10% from the measured ones, but small ones can be far off, and in four salts with nearly degenerate d orbitals Fe's Mössbauer splittings were mostly 1.6 to 3 times too large."}, "notes": ["The gradients are for atoms at rest. Vzz is the tensor's principal value of largest size. A coupling is the size of eQVzz/h, for the isotope's tabulated quadrupole moment Q (Stone, IAEA, INDC(NDS)-0833, 2021). A site's number counts its element's sites in the structure's order.", "Spin–orbit coupling is left out, which can move the gradients at and beside Gd and Te. In our tests it moved some heavy elements' by next to nothing, and Bi's in Bi₂Se₃ by over half.", "The gradient at Gd is less sure than the known error says: in our tests on three metals, Gd's was 0.4 to 1.6 times the measured one.", "The gradients are those of the magnetic state, whose order, uneven filling of the orbitals or slight distortion can give a site a gradient or an asymmetry that the structure's symmetry forbids. Where it makes a site's atoms differ, the largest is given. An NQR line leaves out the hyperfine field of that order, which would split it.", "The remaining notes are on the crystal's structure and ground state.", "The gap in r²SCAN+rVV10 is typically 20 to 30% too narrow, by our tests.", "With spin–orbit coupling a gap in r²SCAN+rVV10 is usually too narrow, so it needn't be nearer the real one than the gap without.", "r²SCAN+rVV10 can choose the wrong magnetic order, or give one to a crystal that really has none."], "caution": "Some of these results are doubtful; see the notes after them.", "values": {"sites": {"Cs": {"Vzz_1e21_V_per_m2": 2.8, "asymmetry": 0.28, "Vzz_axis": "along a", "isotope": "133Cs", "quadrupole_coupling_size_MHz": 0.232, "highest_NQR_line_MHz": 0.049}, "Gd": {"Vzz_1e21_V_per_m2": 6.81, "asymmetry": 0.05, "isotope": "155Gd", "quadrupole_coupling_size_MHz": 209, "highest_NQR_line_MHz": 105}, "Cd": {"Vzz_1e21_V_per_m2": -5.19, "asymmetry": 0.35}, "Te1": {"Vzz_1e21_V_per_m2": -13.1, "asymmetry": 0.94}, "Te2": {"Vzz_1e21_V_per_m2": 24.5, "asymmetry": 0.09}}}, "structure": {"cell": {"a": 4.526, "b": 16.703, "c": 11.843}, "sites": [["Cs", "4c", 0, 0.2519, 0.25], ["Gd", "4a", 0, 0, 0], ["Cd", "4c", 0, 0.5407, 0.25], ["Te", "4c", 0, 0.9356, 0.25], ["Te", "8f", 0, 0.3743, 0.5471]], "relaxed_in": "r²SCAN+rVV10", "starting_structure": "a measured one from the Crystallography Open Database"}, "ground_state": {"method": "r²SCAN+rVV10", "program": "dft", "energy_above_hull_meV_per_atom": 0, "magnetic_order": "antiferromagnetic"}, "notes_on_the_results": {"notes": ["Where the asymmetry is near 1, Vzz's sign and axis say little.", "The remaining notes are on the crystal's structure and ground state.", "The ground state's band edges weren't searched for again with spin–orbit coupling, so its gap with that may be too wide."]}, "run_times": {"this_property": ["r²SCAN+rVV10 single point with electric field gradients (24 atoms, 48 k-points, spin-polarised): 2.1 min on 16 vCPUs (AMD EPYC)."]}}